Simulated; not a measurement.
{"formula": "Lu2Si2O7", "space_group": "C2/m", "property": "point defect", "of": {"defect": "F on O's site", "site": ["O", "2c", 0, 0, 0.5]}, "method": {"name": "HSE06 supercell at one k-point, with the atoms relaxed from where r²SCAN left them after a search in PBEsol, and corrected for its size, with r²SCAN's changes of energy in a larger supercell of 132 atoms", "program": "VASP 6.6.1, with our DFT code for the band gap and the permittivities, and pydefect 0.10.1 for the correction", "known_error": "Twenty donors' levels were 0.13 eV from measured ones on average, but the eight deeper than 0.1 eV were 0.3 off and the worst 1.2; those tests had no larger supercell and no relaxation in the hybrid."}, "notes": ["The remaining notes are on the crystal's structure and ground state.", "The gap in r²SCAN is typically 20 to 30% too narrow, by our tests."], "caution": "Some of these results are doubtful; see the notes after them.", "values": {"host_band_gap_eV": 6.54, "stable_charges": [1, -1], "transition_levels": [{"charges": "+1/-1", "above_valence_band_eV": 5.14, "below_conduction_band_eV": 1.4}]}, "structure": {"cell": {"a": 6.758, "b": 8.831, "c": 4.727, "beta": 102.09}, "sites": [["Lu", "4g", 0, 0.3076, 0], ["Si", "4i", 0.22, 0, 0.4113], ["O", "2c", 0, 0, 0.5], ["O", "4i", 0.3846, 0, 0.7153], ["O", "8j", 0.2362, 0.1515, 0.2197]], "relaxed_in": "r²SCAN", "starting_structure": "a measured one from the Crystallography Open Database"}, "ground_state": {"method": "r²SCAN", "program": "our DFT code", "energy_above_hull_meV_per_atom": 0, "magnetic_order": "none"}, "notes_on_the_results": {"notes": ["Charges from +1 to −1 were calculated, in a supercell of 66 atoms whose images lie 9.5 Å apart. There, at one mean-value k-point, away from Γ, VASP relaxed 35 defect structures with PBEsol, and then, with r²SCAN, the best at each charge that the defect held. A relaxation stops, often at its first step in the second functional, once it is predicted to gain under 4 meV more in the first or 8 meV in the second, and that gain is counted. One that runs out of steps may have up to 50 meV left. The size correction (after Kumagai and Oba) uses a static permittivity of 7.8 to 9.3 by axis. Each of three sites of O had its own search through the charges. The numbers here are for the site O1, on which the defect costs least in r²SCAN, to within 0.05 eV, at a charge of −1.", "VASP then relaxed the perfect cell and four of the defect's structures in HSE06, on the same lattice. The perfect cell's atoms moved by up to 0.01 Å, which gained 0.01 eV, and the defect's structures were given the same moves beforehand. The valence-band top is the perfect cell's highest level, moved by r²SCAN's step from its k-point to the true top, and the gap of 6.5 eV is HSE06's by our DFT code.", "With r²SCAN, VASP also relaxed the states that are stable or nearly so in a larger supercell, of 132 atoms whose images lie 12.6 Å apart, and corrected them likewise. That changed their energies by +0.06 eV at +1, −0.03 eV at 0 and −0.09 eV at −1. HSE06 wasn't run in that cell, and its energies at those charges are given the same changes.", "As the Fermi level rises through the gap, the defect's charge goes from +1 to −1. (+1/−1) lies 5.14 eV above the valence-band top and 1.40 eV below the conduction-band bottom. It takes more than one electron at once (negative U), and there the charge 0 lies 1.22 eV higher.", "Counting from the valence-band top, the study from r²SCAN's energies, in the same gap, has (+1/−1) at 4.94 eV.", "At a charge of +1, it has 1 Si at 1.63 Å, where O had 2 Si at 1.63 Å (of which 1 Si is now 2.54 Å away), and one Si atom has moved 0.8 Å away from the defect's site. At a charge of −1, it has 2 Lu at 2.24 Å, 4 O at 2.46 to 2.53 Å and 2 Si at 2.53 Å, where O had 2 Si at 1.63 Å and 2 O at 2.64 Å, and lies 2.1 Å off the site.", "The defect's own relaxation in HSE06 gained 0.02 eV at +1, 0.02 eV at 0 and 0.02 eV at −1.", "The levels on the other sites are only for information, and are from r²SCAN's energies in the first supercell, counted from HSE06's valence-band top. On O2 it costs 0.05 eV less in mid-gap, and has (+1/−1) at 5.34 eV. On O3 it costs 0.02 eV more in mid-gap, and has (+1/−1) at 4.99 eV.", "At a charge of −1 it has moved so far that it is really an interstitial beside a vacancy. Only the nearest neighbours are listed, so longer bonds may be left out. An element's sites are numbered in the order in which the structure lists them.", "HSE06 often makes so wide a gap too narrow, by a few tenths of an eV or, in the widest, by over 2 eV, so levels may lie further from one edge or both than is given, and one just inside the true gap may be missed."]}, "run_times": {"this_property": ["Our DFT code, r²SCAN single point (11 atoms, 75 k-points): 6 s on 4 vCPUs (Intel Xeon 6975P-C).", "Our DFT code, HSE06 single point with band energies (11 atoms, 36 k-points, bands at 4 k-points): 41 s on 16 vCPUs (AMD EPYC).", "Our DFT code, r²SCAN single point with band energies (11 atoms, 144 k-points, bands at 4 k-points): 12 s on 4 vCPUs (AMD EPYC).", "Our DFT code, r²SCAN DFPT Γ-point phonons, permittivity and Born charges with their ground state (11 atoms, 75 k-points, further k-points of its own for the field's response): 27 s on 16 vCPUs (AMD EPYC).", "pydefect, finite-size charge corrections, 44 runs: 2 to 3 s each on 4 vCPUs, summing to 1.7 min.", "Its runs, timed or not, include those on the perfect crystal, and the semilocal search for the defect's structures."]}}